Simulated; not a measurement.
{"material": "Rh(111) on TiO₂(110) (rutile structure)", "family": "metal films on oxides and halides", "design": {"metal": "Rh(111)", "substrate": "TiO2(110)"}, "interface": "Rh(111) on TiO₂(110) (rutile structure)", "metal_structure": "fcc", "model": "A clean film on a clean face, at 0 K. It is strained to a common cell with at least six of its atoms to a layer, and never to a smaller one or a multiple of that, even where the two lattices match, so it usually meets the face at many different sites. The work of adhesion is the work to part them, or twice the metal's surface energy if that is less. The contact angle follows from it by the Young–Dupré equation.", "method": "r²SCAN+rVV10 with PAW, in the DFT code. The film was then moved to slabs of six and of seven layers, relaxed beforehand in the face's smallest cell. The work to part is the mean on those two, and the DFT structure and the distances are on seven layers. The ceramic's surface energy is the mean for slabs of six and of seven layers, which give 0.87 and 0.96 J/m², by r²SCAN+rVV10, with its own PAW datasets and a smooth cutoff centred on 540 eV. Those two had every atom free, 0.05 eV of smearing and a dipole correction. Each material's crystal, the ceramic's surface energy, the metal's and an insulator's band edges were calculated once beforehand, and aren't among this design's timed runs. The crystals and edges are from the DFT code, and a surface energy whose method isn't given above is from the DFT code.", "check_against_measurements": {"summary": "The work of adhesion was compared with published wetting, mostly read at second hand (Harding 1970, Ogino 1973, Li 1992, Gladkikh 2015, and others). Nearly all is of liquid drops, whose works were divided by 0.78, the median ratio of the liquids' measured tensions to the calculated surface energies. On 46 pairs, changes were 0.73 J/m² off, against 0.84 for predicting none, but changes of substrate alone were no better than predicting none, and Fe, Co and Ni on silica came out about 1 J/m² too low. So the least change is supported only for a change of metal. A single contact angle, fitted to all pairs, does better, at 0.60. Pairs that reacted in the laboratory were left out, though some are allowed here, such as Ti on MgO. The angle was not scored, and the height and the barrier are unchecked. Three pairs that were found later, on Y₂O₃ and BaTiO₃, were missed by 0.4 to 0.6 J/m², and leave those figures nearly as they are. Only 16 of the listed crystals were compared, so the rest are unchecked, as are films of Sb, Bi and compounds.", "properties": {"work of adhesion": {"bar": "missed, with an error in a change of 0.73 J/m² where at most 0.45 was allowed, and 73% of signs right where 80% were needed", "least_change_taken_as_resolved": "0.8 J/m²"}}, "failed": {"a work of adhesion's change between two substrates": "an error in a change of 0.68 J/m², against a bar of 0.45 and 0.60 for predicting no change"}}, "warnings": ["There is no Hubbard U, and no spin unless the metal is a magnet, so electrons that pass to the oxide's cations are poorly described."], "caution": "Some of these results are doubtful; see the notes after them.", "work_of_adhesion_J_per_m2": 1.02, "work_to_part_J_per_m2": 1.02, "work_to_part_before_sides_relax_J_per_m2": null, "work_to_part_by_PET_MAD_J_per_m2": null, "given_back_as_sides_relax_J_per_m2": null, "contact_angle_degrees": 128, "metal_surface_energy_J_per_m2": 2.67, "ceramic_surface_energy_mean_of_both_faces_J_per_m2": 0.91, "first_layer_above_highest_ceramic_atom_angstrom": 1.81, "first_layer_to_nearest_ceramic_atom": {"Rh–O": {"least_angstrom": 2.0, "mean_angstrom": 2.6, "film_atoms": 12, "film_atoms_near_the_least": 4, "near_means_within_angstrom": 0.35}, "Rh–Ti": {"least_angstrom": 3.03, "mean_angstrom": 3.36, "film_atoms": 12, "film_atoms_near_the_least": 6, "near_means_within_angstrom": 0.35}}, "in_the_top_angstrom_of_a_cell_of_the_bare_face": "1 O", "area_angstrom2": 76.5, "film_principal_strains": [0.0255, 0.0009], "angle_as_laid_between_film_shortest_in_plane_bond_and_face_shortest_repeat_degrees": 23.7, "k_mesh": [4, 3, 1], "electron_barrier_with_HSE06_edges_eV": null, "ceramic_HSE06_gap_on_its_mesh_eV": 3.39, "barrier_range_over_the_middle_atoms_eV": null, "barrier_definition": "The bulk's HSE06 conduction edge, lined up on the electrostatic potential at the slab's middle atoms, less the slab's r²SCAN+rVV10 Fermi level. The range is the span of those atoms' line-ups. That span is between single sites of a thin, relaxed slab, and isn't the mean's error. In 173 test designs the innermost atoms alone moved the mean by at most about 0.25 eV.", "bulk_HSE06_and_r2SCAN_edges_seconds_on_16_CPUs": 7, "structure_relaxed_by_PET_MAD": {"cell_angstrom": [[-6.482, 2.952, 0.0], [-6.482, -8.855, 0.0], [0.0, 0.0, 28.317]], "elements": ["O", "O", "O", "O", "Ti", "Ti", "Ti", "Ti", "Ti", "Ti", "Ti", "Ti", "O", "O", "O", "O", "O", "O", "O", "O", "O", "O", "O", "O", "O", "O", "O", "O", "Ti", "Ti", "Ti", "Ti", "Ti", "Ti", "Ti", "Ti", "O", "O", "O", "O", "O", "O", "O", "O", "O", "O", "O", "O", "O", "O", "O", "O", "Ti", "Ti", "Ti", "Ti", "Ti", "Ti", "Ti", "Ti", "O", "O", "O", "O", "O", "O", "O", "O", "O", "O", "O", "O", "Rh", "Rh", "Rh", "Rh", "Rh", "Rh", "Rh", "Rh", "Rh", "Rh", "Rh", "Rh", "Rh", "Rh", "Rh", "Rh", "Rh", "Rh", "Rh", "Rh", "Rh", "Rh", "Rh", "Rh", "Rh", "Rh", "Rh", "Rh", "Rh", "Rh", "Rh", "Rh", "Rh", "Rh", "Rh", "Rh", "Rh", "Rh", "Rh", "Rh", "Rh", "Rh", "Rh", "Rh", "Rh", "Rh", "Rh", "Rh"], "positions_angstrom": [[-9.721, -5.894, 5.5], [-9.721, -2.942, 5.5], [-3.239, 0.01, 5.5], [-3.239, -2.942, 5.5], [-6.48, -5.902, 6.844], [-6.48, -2.95, 6.844], [-12.962, -5.902, 6.844], [-6.48, 0.002, 6.844], [-9.721, -4.412, 6.58], [-3.239, -4.412, 6.58], [-9.721, -7.364, 6.58], [-3.239, -1.46, 6.58], [-11.76, -4.42, 6.556], [-5.279, -4.42, 6.556], [-5.279, 1.484, 6.556], [-5.279, -1.468, 6.556], [-7.681, -4.42, 6.554], [-7.681, -1.468, 6.554], [-7.681, -7.371, 6.554], [-1.199, -1.468, 6.554], [-9.721, -5.902, 8.021], [-9.721, -2.95, 8.021], [-3.239, 0.001, 8.021], [-3.239, -2.95, 8.021], [-6.482, -5.902, 8.69], [-6.482, -2.95, 8.69], [-6.482, -8.854, 8.69], [-6.482, 0.002, 8.69], [-9.723, -5.904, 9.963], [-9.723, -2.952, 9.963], [-3.241, 0.0, 9.963], [-3.241, -2.952, 9.963], [-6.482, -4.428, 9.963], [-6.482, -1.476, 9.963], [-6.482, -7.38, 9.963], [-6.482, 1.476, 9.963], [-8.454, -4.428, 9.963], [-8.454, -1.476, 9.963], [-8.454, -7.38, 9.963], [-1.972, -1.476, 9.963], [-10.991, -4.428, 9.963], [-4.509, -4.428, 9.963], [-4.509, 1.476, 9.963], [-4.509, -1.476, 9.963], [-6.479, -5.907, 11.267], [-6.482, -2.947, 11.277], [-6.483, -8.86, 11.274], [-6.482, -0.001, 11.277], [-9.719, -5.932, 11.979], [-9.732, -2.927, 11.967], [-3.25, 0.006, 11.987], [-3.233, -2.96, 12.001], [-6.506, -5.899, 13.156], [-6.475, -2.943, 13.167], [-6.448, -8.858, 13.169], [-6.496, 0.001, 13.16], [-9.725, -4.399, 13.142], [-3.255, -4.404, 13.35], [-9.709, -7.36, 13.33], [-3.237, -1.454, 13.204], [-11.717, -4.431, 13.308], [-5.253, -4.432, 13.372], [-5.244, 1.476, 13.39], [-5.246, -1.475, 13.351], [-7.722, -4.434, 13.295], [-7.716, -1.464, 13.416], [-7.71, -7.385, 13.379], [-1.242, -1.48, 13.337], [-9.699, -5.862, 14.54], [-9.675, -3.015, 14.438], [-3.246, 0.003, 14.474], [-3.291, -2.936, 14.529], [-12.528, -7.809, 16.305], [-16.316, -5.207, 16.384], [-13.567, -5.346, 16.321], [-14.094, -10.028, 16.333], [-17.996, -7.34, 16.358], [-15.153, -7.614, 16.389], [-15.762, -12.19, 16.371], [-19.546, -9.547, 16.319], [-16.856, -9.73, 16.368], [-17.393, -14.468, 16.286], [-21.169, -11.729, 16.276], [-18.51, -11.996, 16.322], [-13.802, -6.914, 18.461], [-11.074, -7.168, 18.474], [-14.899, -4.46, 18.481], [-15.405, -9.135, 18.513], [-12.719, -9.38, 18.476], [-16.508, -6.689, 18.512], [-17.054, -11.307, 18.474], [-14.344, -11.611, 18.483], [-18.147, -8.899, 18.494], [-18.634, -13.593, 18.434], [-15.962, -13.775, 18.488], [-19.787, -11.157, 18.436], [-15.076, -6.014, 20.63], [-12.375, -6.26, 20.63], [-9.674, -6.506, 20.63], [-16.696, -8.228, 20.63], [-13.996, -8.474, 20.63], [-11.295, -8.72, 20.63], [-18.317, -10.441, 20.63], [-15.616, -10.687, 20.63], [-12.915, -10.933, 20.63], [-19.937, -12.655, 20.63], [-17.237, -12.901, 20.63], [-14.536, -13.147, 20.63], [-12.555, -7.818, 22.817], [-16.336, -5.112, 22.817], [-13.636, -5.358, 22.817], [-14.176, -10.032, 22.817], [-17.957, -7.326, 22.817], [-15.256, -7.572, 22.817], [-15.796, -12.245, 22.817], [-19.577, -9.54, 22.817], [-16.876, -9.786, 22.817], [-17.417, -14.459, 22.817], [-21.198, -11.753, 22.817], [-18.497, -11.999, 22.817]]}, "structure_relaxed_by_DFT": {"cell_angstrom": [[-6.482, 2.952, 0.0], [-6.482, -8.855, 0.0], [0.0, 0.0, 41.37]], "elements": ["O", "O", "O", "O", "Ti", "Ti", "Ti", "Ti", "Ti", "Ti", "Ti", "Ti", "O", "O", "O", "O", "O", "O", "O", "O", "O", "O", "O", "O", "O", "O", "O", "O", "Ti", "Ti", "Ti", "Ti", "Ti", "Ti", "Ti", "Ti", "O", "O", "O", "O", "O", "O", "O", "O", "O", "O", "O", "O", "O", "O", "O", "O", "Ti", "Ti", "Ti", "Ti", "Ti", "Ti", "Ti", "Ti", "O", "O", "O", "O", "O", "O", "O", "O", "O", "O", "O", "O", "O", "O", "O", "O", "Ti", "Ti", "Ti", "Ti", "Ti", "Ti", "Ti", "Ti", "O", "O", "O", "O", "O", "O", "O", "O", "O", "O", "O", "O", "O", "O", "O", "O", "Ti", "Ti", "Ti", "Ti", "Ti", "Ti", "Ti", "Ti", "O", "O", "O", "O", "O", "O", "O", "O", "O", "O", "O", "O", "O", "O", "O", "O", "Ti", "Ti", "Ti", "Ti", "Ti", "Ti", "Ti", "Ti", "O", "O", "O", "O", "O", "O", "O", "O", "O", "O", "O", "O", "O", "O", "O", "O", "Ti", "Ti", "Ti", "Ti", "Ti", "Ti", "Ti", "Ti", "O", "O", "O", "O", "O", "O", "O", "O", "O", "O", "O", "O", "Rh", "Rh", "Rh", "Rh", "Rh", "Rh", "Rh", "Rh", "Rh", "Rh", "Rh", "Rh", "Rh", "Rh", "Rh", "Rh", "Rh", "Rh", "Rh", "Rh", "Rh", "Rh", "Rh", "Rh", "Rh", "Rh", "Rh", "Rh", "Rh", "Rh", "Rh", "Rh", "Rh", "Rh", "Rh", "Rh", "Rh", "Rh", "Rh", "Rh", "Rh", "Rh", "Rh", "Rh", "Rh", "Rh", "Rh", "Rh"], "positions_angstrom": [[-9.834, -5.895, 5.51], [-9.834, -2.943, 5.51], [-3.352, 0.009, 5.51], [-9.834, 0.009, 5.51], [-6.593, -5.895, 7.008], [-6.593, -2.943, 7.008], [-0.111, 0.008, 7.008], [-6.593, 0.009, 7.008], [-9.834, -4.419, 6.57], [-9.834, -1.467, 6.57], [-3.352, 1.485, 6.57], [-9.834, 1.485, 6.57], [-11.854, -4.418, 6.671], [-11.854, -1.467, 6.671], [-5.372, 1.485, 6.671], [-11.854, 1.485, 6.671], [-7.813, -4.418, 6.671], [-7.813, -1.467, 6.671], [-1.331, 1.485, 6.671], [-7.813, 1.485, 6.671], [-9.834, -5.895, 8.059], [-9.834, -2.943, 8.059], [-3.352, 0.009, 8.059], [-9.834, 0.009, 8.059], [-6.585, -5.897, 21.835], [-6.586, -2.948, 21.839], [-0.1, -0.001, 21.835], [-6.585, 0.002, 21.84], [-9.827, -5.911, 23.069], [-9.828, -2.936, 23.054], [-3.346, 0.012, 23.086], [-9.822, -0.006, 23.089], [-6.598, -4.422, 23.041], [-6.572, -1.477, 23.04], [-0.094, 1.479, 23.028], [-6.597, 1.481, 23.035], [-8.544, -4.425, 23.107], [-8.543, -1.47, 23.082], [-2.06, 1.473, 23.082], [-8.542, 1.479, 23.101], [-11.106, -4.427, 23.105], [-11.11, -1.467, 23.092], [-4.627, 1.476, 23.085], [-11.108, 1.476, 23.103], [-6.583, -5.907, 24.389], [-6.59, -2.937, 24.413], [-0.103, -0.002, 24.4], [-6.584, -0.001, 24.413], [-9.822, -5.956, 25.04], [-9.818, -2.901, 25.033], [-3.358, 0.018, 25.047], [-9.807, -0.019, 25.059], [-6.596, -5.9, 26.222], [-6.583, -2.95, 26.259], [-0.085, 0.003, 26.238], [-6.586, 0.002, 26.242], [-9.829, -4.409, 26.185], [-9.837, -1.468, 26.478], [-3.335, 1.494, 26.472], [-9.816, 1.488, 26.254], [-11.812, -4.427, 26.386], [-11.825, -1.478, 26.479], [-5.349, 1.478, 26.535], [-11.819, 1.478, 26.455], [-7.824, -4.437, 26.374], [-7.812, -1.456, 26.586], [-1.335, 1.475, 26.492], [-7.832, 1.476, 26.426], [-9.808, -5.818, 27.59], [-9.778, -3.047, 27.51], [-3.333, -0.031, 27.544], [-9.856, 0.051, 27.598], [-3.347, -5.898, 18.572], [-3.347, -2.948, 18.574], [3.135, 0.003, 18.572], [-3.346, 0.005, 18.574], [-6.587, -5.899, 19.814], [-6.589, -2.947, 19.814], [-0.105, 0.004, 19.81], [-6.587, 0.004, 19.818], [-3.348, -4.425, 19.809], [-3.346, -1.48, 19.822], [3.135, 1.469, 19.801], [-3.346, 1.467, 19.815], [-5.326, -4.423, 19.854], [-5.327, -1.472, 19.854], [1.156, 1.481, 19.852], [-5.326, 1.48, 19.853], [-7.849, -4.423, 19.853], [-7.849, -1.472, 19.856], [-1.366, 1.48, 19.857], [-7.848, 1.48, 19.855], [-3.348, -5.901, 21.118], [-3.346, -2.945, 21.12], [3.137, 0.007, 21.118], [-3.348, 0.001, 21.118], [-0.108, -5.896, 15.33], [-0.108, -2.945, 15.33], [6.374, 0.007, 15.329], [-0.108, 0.007, 15.329], [-3.349, -5.897, 16.51], [-3.35, -2.945, 16.512], [3.133, 0.006, 16.509], [-3.348, 0.006, 16.515], [-0.109, -4.421, 16.616], [-0.108, -1.471, 16.614], [6.373, 1.483, 16.615], [-0.108, 1.483, 16.612], [-2.073, -4.421, 16.591], [-2.073, -1.469, 16.592], [4.409, 1.483, 16.591], [-2.072, 1.483, 16.59], [-4.625, -4.421, 16.592], [-4.624, -1.469, 16.593], [1.857, 1.483, 16.592], [-4.625, 1.483, 16.592], [-0.108, -5.897, 17.875], [-0.108, -2.946, 17.876], [6.374, 0.006, 17.874], [-0.107, 0.007, 17.874], [3.132, -5.897, 12.059], [3.132, -2.945, 12.059], [9.613, 0.007, 12.058], [3.132, 0.006, 12.058], [-0.109, -5.896, 13.422], [-0.109, -2.944, 13.421], [6.372, 0.008, 13.42], [-0.109, 0.008, 13.421], [3.131, -4.426, 13.25], [3.132, -1.476, 13.249], [9.613, 1.478, 13.248], [3.131, 1.477, 13.247], [1.15, -4.42, 13.336], [1.151, -1.469, 13.335], [7.632, 1.483, 13.335], [1.151, 1.483, 13.335], [-1.369, -4.42, 13.336], [-1.369, -1.469, 13.336], [5.113, 1.483, 13.336], [-1.369, 1.483, 13.336], [3.132, -5.896, 14.61], [3.132, -2.944, 14.61], [9.614, 0.008, 14.609], [3.132, 0.008, 14.609], [6.371, -5.895, 8.802], [6.371, -2.943, 8.801], [12.853, 0.009, 8.802], [6.371, 0.009, 8.801], [3.13, -5.895, 9.884], [3.13, -2.944, 9.884], [9.611, 0.008, 9.884], [3.13, 0.008, 9.884], [6.37, -4.42, 10.192], [6.37, -1.468, 10.191], [12.852, 1.484, 10.192], [6.37, 1.484, 10.192], [4.417, -4.419, 10.053], [4.417, -1.468, 10.053], [10.899, 1.484, 10.053], [4.417, 1.484, 10.053], [1.844, -4.419, 10.053], [1.844, -1.468, 10.053], [8.326, 1.484, 10.053], [1.844, 1.484, 10.053], [6.372, -5.895, 11.361], [6.371, -2.943, 11.361], [12.853, 0.008, 11.361], [6.372, 0.008, 11.361], [-12.527, -7.815, 29.388], [-16.308, -5.195, 29.43], [-13.57, -5.354, 29.404], [-14.112, -10.039, 29.388], [-17.986, -7.332, 29.431], [-15.168, -7.594, 29.449], [-15.781, -12.196, 29.435], [-19.546, -9.544, 29.394], [-16.843, -9.726, 29.404], [-17.372, -14.465, 29.388], [-21.162, -11.727, 29.373], [-18.508, -11.994, 29.411], [-13.801, -6.913, 31.547], [-11.077, -7.169, 31.552], [-14.891, -4.459, 31.548], [-15.412, -9.139, 31.573], [-12.721, -9.381, 31.552], [-16.504, -6.688, 31.583], [-17.043, -11.316, 31.548], [-14.344, -11.603, 31.548], [-18.134, -8.897, 31.567], [-18.637, -13.579, 31.531], [-15.959, -13.79, 31.56], [-19.766, -11.136, 31.535], [-15.075, -6.02, 33.687], [-12.374, -6.266, 33.687], [-9.674, -6.512, 33.687], [-16.696, -8.234, 33.687], [-13.995, -8.48, 33.687], [-11.294, -8.726, 33.687], [-18.316, -10.448, 33.687], [-15.615, -10.694, 33.687], [-12.915, -10.94, 33.687], [-19.937, -12.662, 33.687], [-17.236, -12.908, 33.687], [-14.535, -13.154, 33.687], [-12.554, -7.824, 35.874], [-16.336, -5.118, 35.874], [-13.635, -5.364, 35.874], [-14.175, -10.038, 35.874], [-17.956, -7.332, 35.874], [-15.255, -7.578, 35.874], [-15.795, -12.252, 35.874], [-19.576, -9.546, 35.874], [-16.876, -9.792, 35.874], [-17.416, -14.466, 35.874], [-21.197, -11.76, 35.874], [-18.496, -12.006, 35.874]]}, "notes_on_the_results": {"warnings": ["The energies of rutile's (110) slabs swing between odd and even numbers of layers. The work to part is 0.97 J/m² on six layers and 1.07 on seven, and thicker slabs weren't tried under this film."], "why_null": "work_to_part_before_sides_relax_J_per_m2, work_to_part_by_PET_MAD_J_per_m2 and given_back_as_sides_relax_J_per_m2 weren't calculated for the slabs that give the work to part. Values of electron_barrier_with_HSE06_edges_eV and barrier_range_over_the_middle_atoms_eV that aren't known to be sound are left out."}, "run_times": ["search of a film's placings with PET-MAD (120 atoms): 101 s on 16 vCPUs (AMD EPYC).", "r²SCAN+rVV10 relaxation of a slab, 5 runs (48 to 120 atoms): 39 to 435 s each on 16 vCPUs (AMD EPYC, Intel Xeon).", "r²SCAN+rVV10 relaxation of a joined cell, 2 runs (192 to 216 atoms): 456 to 749 s each on 32 vCPUs (AMD EPYC).", "r²SCAN+rVV10 relaxation of a bare slab, 2 runs (144 atoms): 246 to 562 s each on 16 vCPUs (AMD EPYC, Intel Xeon).", "r²SCAN+rVV10 relaxation of a bare film in the DFT code, 4 runs (48 atoms): 49 to 194 s each on 16 vCPUs (AMD EPYC, Intel Xeon).", "r²SCAN+rVV10 relaxation of a bare slab, 2 runs (168 atoms): 138 to 242 s each on 32 vCPUs (AMD EPYC, Intel Xeon)."]}